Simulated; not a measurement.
{"material": "amorphous Si₅₄Al₄₁La₅ oxide", "family": "silicate, aluminate and oxynitride glasses", "design": {"Al": 41, "Mg": 0, "Sr": 0, "La": 5, "Y": 0, "Sc": 0, "Ta": 0, "Ti": 0, "nitrogen": 0}, "nominal_atomic_percent": {"Si": 19.5, "Al": 14.8, "La": 1.8, "O": 63.9}, "method": "A learned potential (a NEP fitted to r²SCAN) cooled 16 melts of about 400 atoms from 3740 K at 7 K/ps in LAMMPS. Anions were kept from pairing in the melts, and any percentage of N in the name is of the anions. The densities and neighbours are the potential's, at 300 K, over the 16 that stayed amorphous. The mean coordination counts the anions around a cation, which lie within 2.4 Å of Al, 3.2 Å of La and 2.1 Å of Si. The neighbours are counted in the same way. The rest are means over small cells, which the potential quenched faster. r²SCAN in the DFT code relaxed the atoms without spin, in a cell whose volume the potential had set, and HSE06 was run on the result. A gap lies between a cell's highest filled and lowest empty levels at Γ, so tail and defect states count. The formation energy is from the elements' crystals and O₂ and N₂ molecules, with no correction. The quench is many orders of magnitude faster than any real melt's, and the glass has no hydrogen or pores, so a deposited film may be denser or lighter. This composition may crystallise or unmix when it is really melted.", "check_against_measurements": {"summary": "This method's density was compared with 56 measurements on bulk silicate, aluminate and oxynitride glasses, of which 23 were new after the potential's last refit. It was 4% low on average and 11% low at worst, in the only glass with Ta, and a change between two glasses was off by 3.7% (root mean square). Only one glass had Ti, and every one with nitrogen also had Mg, Sr, Sc, Y or La. The number density is the same quantity over the known mean mass, so it has the same errors. No deposited film was compared, and nor was any gap, formation energy or coordination number.", "properties": {"density": {"bar": "met", "least_change_taken_as_resolved": "8%"}, "number density": {"bar": "met", "least_change_taken_as_resolved": "8%"}}}, "density_g_per_cm3": {"mean": 2.658, "standard_error": 0.013}, "atoms_per_nm3": {"mean": 72.142, "standard_error": 0.349}, "mean_coordination": {"mean": 4.256, "standard_error": 0.007}, "formation_energy_ev_per_atom": {"mean": -3.025, "standard_error": 0.01}, "r2scan_gap_ev": {"mean": 4.12, "standard_error": 0.296}, "hse06_gap_ev": {"mean": 5.715, "standard_error": 0.122}, "each_glass_density_g_per_cm3": [2.566, 2.699, 2.64, 2.673, 2.708, 2.686, 2.685, 2.622, 2.618, 2.704, 2.567, 2.705, 2.621, 2.689, 2.612, 2.737], "neighbours": {"Al": {"O": {"number": 4.23, "distance_angstrom": 1.801}}, "La": {"O": {"number": 7.174, "distance_angstrom": 2.622}}, "Si": {"O": {"number": 4.007, "distance_angstrom": 1.63}}}, "small_cells": {"asked": 6, "relaxed": 6, "with_hse06": 6, "whose_relaxation_ended_early": 0, "with_crystalline_order": 0}, "run_times": ["a learned potential's quench at 7 K/ps in LAMMPS, 4 melts to a run, 4 runs (399 atoms): 4,347 to 4,374 s each on 4 vCPUs (AMD EPYC).", "a learned potential's quench of 6 small cells in LAMMPS (80 atoms): 234 s on 4 vCPUs (AMD EPYC).", "r²SCAN relaxation, 6 runs (78 to 83 atoms): 23 to 53 s each on 16 vCPUs (AMD EPYC, Intel Xeon).", "r²SCAN single point, 6 runs (78 to 83 atoms): 5 to 18 s each on 16 vCPUs (AMD EPYC, Intel Xeon).", "HSE06 single point, 6 runs (78 to 83 atoms): 10 to 23 s each on 16 vCPUs (AMD EPYC, Intel Xeon)."]}